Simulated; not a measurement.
{"formula": "Sr2ScAlS5", "space_group": "Cmc2_1", "property": "Raman spectrum", "method": {"name": "harmonic modes at Γ, from force constants, Born charges and Raman tensors by perturbation theory in r²SCAN, with Placzek's formula for a powder's areas at 532 nm and 300 K, off resonance", "program": "The DFT code, with our own scripts for the modes, their symmetries and their areas", "known_error": "In our tests on 40 insulators, half of 110 measured Raman lines were met within 1.4%, and nine in ten within 7%; the line of largest area was the one that is measured strongest in 8 of 10 crystals (whose spectra we took from memory), and no efficiency was set against a measured one."}, "notes": ["Strongest means of largest area. Widths aren't calculated, and a narrow line may stand taller.", "Only a few kinds of bond are examined in naming a mode's motion, so it may also stretch others.", "Polar modes are given at their transverse frequencies, with only the Raman area that is scattered within about 15 cm⁻¹ of those. Their longitudinal and oblique waves scatter at other frequencies, and are left out of the lines, the total and the shares.", "Stability away from Γ wasn't calculated.", "The remaining notes are on the crystal's structure and ground state.", "The gap in r²SCAN is typically 20 to 30% too narrow, by our tests."], "caution": "Some of these results are doubtful; see the notes after them.", "values": {"lines_allowed_by_symmetry": 51, "strongest_line_cm-1": 330, "strongest_line_percent_of_area": 17, "strongest_line_efficiency_1e-9_per_cm_per_sr": 170, "total_efficiency_1e-9_per_cm_per_sr": 1000, "lines": [{"frequency_cm-1": 59, "symmetry": "A1", "area_percent_of_strongest": 9, "kinetic_energy_and_motion": "Sr 52%, S 36%"}, {"frequency_cm-1": 67, "symmetry": "B2", "area_percent_of_strongest": 2, "kinetic_energy_and_motion": "Sr 82%"}, {"frequency_cm-1": 69, "symmetry": "A1", "area_percent_of_strongest": 5, "kinetic_energy_and_motion": "Sr 51%, S 31%"}, {"frequency_cm-1": 77, "symmetry": "A2", "area_percent_of_strongest": 2, "kinetic_energy_and_motion": "Sr 63%, S 24%"}, {"frequency_cm-1": 86, "symmetry": "A2", "area_percent_of_strongest": 1, "kinetic_energy_and_motion": "Sr 50%, S 32%"}, {"frequency_cm-1": 91, "symmetry": "A2", "area_percent_of_strongest": 7, "kinetic_energy_and_motion": "Sr 56%, S 25%"}, {"frequency_cm-1": 94, "symmetry": "B2", "area_percent_of_strongest": 7, "kinetic_energy_and_motion": "S 43%, Sr 38%"}, {"frequency_cm-1": 95, "symmetry": "A1", "area_percent_of_strongest": 20, "kinetic_energy_and_motion": "Sr 75%"}, {"frequency_cm-1": 98, "symmetry": "B1", "area_percent_of_strongest": 7, "kinetic_energy_and_motion": "Sr 55%, S 26%, Sc 15%"}, {"frequency_cm-1": 106, "symmetry": "A1", "area_percent_of_strongest": 8, "kinetic_energy_and_motion": "S 53%, Sr 26%, Al 17%"}, {"frequency_cm-1": 108, "symmetry": "B1", "area_percent_of_strongest": 4, "kinetic_energy_and_motion": "Sr 82%"}, {"frequency_cm-1": 111, "symmetry": "B2", "area_percent_of_strongest": 3, "kinetic_energy_and_motion": "Sr 74%, S 17%"}, {"frequency_cm-1": 116, "symmetry": "B2", "area_percent_of_strongest": 3, "kinetic_energy_and_motion": "Sr 48%, S 36%"}, {"frequency_cm-1": 125, "symmetry": "B2", "area_percent_of_strongest": 3, "kinetic_energy_and_motion": "S 50%, Sr 29%"}, {"frequency_cm-1": 134, "symmetry": "A1", "area_percent_of_strongest": 5, "kinetic_energy_and_motion": "Sr 72%, S 22%"}, {"frequency_cm-1": 140, "symmetry": "B1", "area_percent_of_strongest": 2, "kinetic_energy_and_motion": "S 49%, Al 26%, Sc 24%"}, {"frequency_cm-1": 142, "symmetry": "A1", "area_percent_of_strongest": 9, "kinetic_energy_and_motion": "S 60%, Sr 23%"}, {"frequency_cm-1": 148, "symmetry": "A2", "area_percent_of_strongest": 5, "kinetic_energy_and_motion": "S 36%, Sc 30%, Al 25%"}, {"frequency_cm-1": 154, "symmetry": "B2", "area_percent_of_strongest": "<1", "kinetic_energy_and_motion": "S 38%, Sr 28%, Sc 18%"}, {"frequency_cm-1": 173, "symmetry": "A1", "area_percent_of_strongest": 19, "kinetic_energy_and_motion": "S 51%, Sr 27%"}, {"frequency_cm-1": 176, "symmetry": "A2", "area_percent_of_strongest": 37, "kinetic_energy_and_motion": "S 89%"}, {"frequency_cm-1": 179, "symmetry": "B1", "area_percent_of_strongest": 4, "kinetic_energy_and_motion": "S 74%, Sc 23%"}, {"frequency_cm-1": 180, "symmetry": "B2", "area_percent_of_strongest": 2, "kinetic_energy_and_motion": "S 54%, Sr 27%, Sc 16%"}, {"frequency_cm-1": 192, "symmetry": "B2", "area_percent_of_strongest": 10, "kinetic_energy_and_motion": "S 88%"}, {"frequency_cm-1": 197, "symmetry": "A1", "area_percent_of_strongest": 5, "kinetic_energy_and_motion": "S 77%"}, {"frequency_cm-1": 197, "symmetry": "B1", "area_percent_of_strongest": 3, "kinetic_energy_and_motion": "S 94%"}, {"frequency_cm-1": 199, "symmetry": "A2", "area_percent_of_strongest": "<1", "kinetic_energy_and_motion": "S 88%"}, {"frequency_cm-1": 204, "symmetry": "A2", "area_percent_of_strongest": 19, "kinetic_energy_and_motion": "S 83%"}, {"frequency_cm-1": 207, "symmetry": "B1", "area_percent_of_strongest": 3, "kinetic_energy_and_motion": "S 82%"}, {"frequency_cm-1": 211, "symmetry": "A1", "area_percent_of_strongest": 8, "kinetic_energy_and_motion": "S 78%"}, {"frequency_cm-1": 217, "symmetry": "B2", "area_percent_of_strongest": 7, "kinetic_energy_and_motion": "S 75%"}, {"frequency_cm-1": 230, "symmetry": "B2", "area_percent_of_strongest": 7, "kinetic_energy_and_motion": "S 86%"}, {"frequency_cm-1": 230, "symmetry": "A1", "area_percent_of_strongest": 27, "kinetic_energy_and_motion": "S 87%"}, {"frequency_cm-1": 234, "symmetry": "B1", "area_percent_of_strongest": 6, "kinetic_energy_and_motion": "S 77%, Sc 21%"}, {"frequency_cm-1": 235, "symmetry": "A2", "area_percent_of_strongest": 20, "kinetic_energy_and_motion": "S 75%, Sc 23%"}, {"frequency_cm-1": 243, "symmetry": "B2", "area_percent_of_strongest": 9, "kinetic_energy_and_motion": "S 83%"}, {"frequency_cm-1": 254, "symmetry": "A1", "area_percent_of_strongest": 8, "kinetic_energy_and_motion": "S 69%, Sc 29%"}, {"frequency_cm-1": 272, "symmetry": "A1", "area_percent_of_strongest": 26, "kinetic_energy_and_motion": "S 80%, Sc 18%"}, {"frequency_cm-1": 286, "symmetry": "B2", "area_percent_of_strongest": 12, "kinetic_energy_and_motion": "S 79%, Sc 15%"}, {"frequency_cm-1": 294, "symmetry": "A1", "area_percent_of_strongest": 6, "kinetic_energy_and_motion": "S 67%, Sc 32%"}, {"frequency_cm-1": 311, "symmetry": "B2", "area_percent_of_strongest": 5, "kinetic_energy_and_motion": "S 80%"}, {"frequency_cm-1": 323, "symmetry": "A1", "area_percent_of_strongest": 64, "kinetic_energy_and_motion": "S 68%, Sc 31%"}, {"frequency_cm-1": 327, "symmetry": "B2", "area_percent_of_strongest": 25, "kinetic_energy_and_motion": "S 63%, Sc 34%"}, {"frequency_cm-1": 330, "symmetry": "A1", "area_percent_of_strongest": 100, "kinetic_energy_and_motion": "S 90%"}, {"frequency_cm-1": 330, "symmetry": "B2", "area_percent_of_strongest": 19, "kinetic_energy_and_motion": "S 79%, Sc 18%"}, {"frequency_cm-1": 385, "symmetry": "A2", "area_percent_of_strongest": "<1", "kinetic_energy_and_motion": "Al 52%, S 48%; stretches Al–S"}, {"frequency_cm-1": 386, "symmetry": "B1", "area_percent_of_strongest": 2, "kinetic_energy_and_motion": "Al 52%, S 48%; stretches Al–S"}, {"frequency_cm-1": 416, "symmetry": "A1", "area_percent_of_strongest": 4, "kinetic_energy_and_motion": "Al 55%, S 42%; stretches Al–S"}, {"frequency_cm-1": 416, "symmetry": "B2", "area_percent_of_strongest": 2, "kinetic_energy_and_motion": "Al 50%, S 42%; stretches Al–S"}, {"frequency_cm-1": 497, "symmetry": "A1", "area_percent_of_strongest": 17, "kinetic_energy_and_motion": "Al 65%, S 34%; stretches Al–S"}, {"frequency_cm-1": 519, "symmetry": "B2", "area_percent_of_strongest": 8, "kinetic_energy_and_motion": "Al 63%, S 36%; stretches Al–S"}], "optical_modes_by_where_symmetry_allows_them": {"Raman": "9A2", "Raman and infrared": "17A1 + 8B1 + 17B2"}, "mean_electronic_permittivity": 5.09}, "structure": {"cell": {"a": 3.864, "b": 17.317, "c": 12.316}, "sites": [["Sr", "4a", 0, 0.1164, 0], ["Sr", "4a", 0, 0.1298, 0.3616], ["Sc", "4a", 0, 0.2101, 0.6544], ["Al", "4a", 0, 0.4393, 0.2479], ["S", "4a", 0, 0.0495, 0.647], ["S", "4a", 0, 0.2919, 0.0176], ["S", "4a", 0, 0.3132, 0.3019], ["S", "4a", 0, 0.3516, 0.6769], ["S", "4a", 0, 0.5007, 0.4039]], "relaxed_in": "r²SCAN", "starting_structure": "a calculated one from the Alexandria database"}, "ground_state": {"method": "r²SCAN", "program": "dft", "energy_above_hull_meV_per_atom": 12, "magnetic_order": "none"}, "notes_on_the_results": {"notes": ["In the vibration at 330 cm⁻¹, with the largest move of an atom taken as 0.1 Å, the first-order changes of length include +0.04 to +0.08 Å for Al–S (2.20 to 2.31 Å long, and changing most at 2.28), −0.03 to +0.04 Å for Sc–S (2.47 to 2.78 Å long, and changing most at 2.56) and −0.08 to +0.02 Å for Sr–S (2.96 to 3.40 Å long, and changing most at 3.26).", "For the three strongest lines, the sites with at least 15% of the kinetic energy are: S1 (35%), S3 (27%) and S5 (22%) in the A1 line at 330 cm⁻¹; S4 (50%) and Sc (31%) in the A1 line at 323 cm⁻¹; S3 (54%) and S5 (29%) in the A2 line at 176 cm⁻¹. An element's sites are numbered in the structure's order.", "With a least direct gap of only 2.44 eV in r²SCAN, the Raman strengths are rough, and in our test a gap of 1.2 eV gave ZnO the wrong strongest line. They grow fast as a gap narrows, so any error in the gap shows in them, and a laser of 2.33 eV that is near the real gap, or above it, gives other strengths, by resonance."]}, "run_times": {"this_property": ["r²SCAN DFPT Γ-point phonons, permittivity and Born charges with their ground state (18 atoms, 81 k-points, further k-points of its own for the field's response): 4.1 min on 16 vCPUs (Intel Xeon).", "r²SCAN DFPT Raman tensors and χ⁽²⁾ with their ground state (18 atoms, 24 k-points, further k-points of its own for the field's response): 6.4 min on 16 vCPUs (Intel Xeon).", "Together these used 2.8 vCPU-hours."]}}